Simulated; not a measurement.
{"step": "Zr(MeCp)2(CH3)* → Zr(MeCp)(CH3)* + (MeCp)*", "abbreviations": {"MeCp": "methylcyclopentadienyl, C6H7"}, "face": "D0₂₃-ZrAl₃(110)", "about": "Part of a network of reactions for the thermal atomic layer deposition of ZrAl3 on itself. The slab was cut from the crystal at rev-vdW-DF2's lattice (a = 4.007, c = 17.296 Å), and is 8.6 Å thick, with its lowest 57% of atoms held and Al outermost. In rev-vdW-DF2 it had the lowest surface energy of 26 endings of 5 low-index faces that aren't polar, each in its smallest cell, at chemical potentials midway between those of the film's equilibria with its two neighbouring solids. In rev-vdW-DF2's tests of this slab with Cl, CO and an adatom, a finer k-mesh than the energies' moved an energy of adsorption by up to 0.03 eV (1.9%), a wider cell (where the site was the same) by 0.01 eV (0.7%), and more held layers by 0.05 eV (3.6%), where the percentages are of those energies' mean size. The film is taken to be this form of the crystal, though it may grow in another, or be amorphous.", "method": "Plane-wave PAW DFT in our DFT code. rev-vdW-DF2 made the structures and vibrations, from starts that learned potentials proposed, and r²SCAN+rVV10, optB88-vdW and RPBE are single points on those structures. optB88-vdW is close kin to rev-vdW-DF2, so their agreement shows little, and RPBE has no dispersion, so it binds large fragments too weakly. A star marks what is adsorbed. Each fragment is alone in its cell on a clean face, where a film that grows is crowded and rough. Energies are electronic, with no zero-point energy unless they say so. The slab is Al110Zr30, with its lowest 80 atoms held, in a cell of 2.45 nm² by 27.5 Å, with a dipole correction. Its k-mesh is 2×2 shifted for structures and 2×2 shifted for energies, which are extrapolated from a Gaussian smearing of 0.2 eV. Each energy had a search for lower electronic states. rev-vdW-DF2's also tested for a magnet, and the other methods have spin only where it found one. Wavenumbers are with the slab held still, so by the reduced mass the stretch of a bond to one of its atoms is too low, by up to about half where that atom is much the lighter. Reactants and products are each at their lowest found, and apart, from runs that aren't among those timed here. Atoms count as bonded within 1.22 times the sum of their covalent radii plus 0.1 Å, and hollows of different stacking aren't told apart.", "search": "The learned potential PET-MAD began 64 scans, and refined the lowest, which it also tried at 24 other places. Another learned potential climbed from 32 copies of the lowest tops. A second search began from a low pose of Zr(MeCp)2(CH3)* that DFT had relaxed. DFT tried 3 of the lowest paths, and a lower one may exist. Moves between sites and conformers are taken to be faster than the step. One calculator jumped between all these structures, which is the likely cause of any warning on its trajectory's energy.", "known_errors": ["Against 15 barriers of small molecules on Ru, Rh, Ir and NiAl, derived from measurements (three are those of functionals that match molecular beams, one of them RPBE), the mean absolute error was 0.41 eV (46% of the mean size) in rev-vdW-DF2, 0.50 (55%) in r²SCAN+rVV10, 0.35 (39%) in optB88-vdW and 0.16 (18%) in RPBE. On average rev-vdW-DF2 put the 7 from the gas 0.56 eV (77%) too low, the 5 splittings on the surface 0.29 eV (31%) too low and the 3 recombinations 0.28 eV (22%) too high. In rev-vdW-DF2, 29 differences between them of over 0.2 eV (0.87 on average) were 58% off, and 86% had the right sign. So rev-vdW-DF2 missed our pass mark (0.2 eV and 25%, with differences under 50% off and 85% right in sign). RPBE met it. Trends between faces are barely tested. No measured case had a halogen, a precursor or a large ligand, or was on Mo or a silicide.", "In all 26 whole reactions that were checked against tabulated enthalpies (of metal halides, carbonyls and RuO₄), all four methods put the way from the gaseous precursor to the film too far uphill, by a mean 1.6 to 1.9 eV a molecule (47% to 57% of the mean size). Their spread doesn't show this error, and how it's shared among the steps is unknown.", "A random 162 steps were searched again on PET-MAD alone, about three times as hard and from another seed. In rev-vdW-DF2 its top was over 0.1 eV lower (about 14% of a typical barrier) in 24, and that much higher in 11. Only 10 of the lower ones were converged saddles that lead to the products, and those were at most 0.5 eV lower.", "As a test of the program alone, VASP made r²SCAN+rVV10 single points on the same structures for 1099 steps of smaller fragments without spin. Its barriers differed from our DFT code's by a mean 0.004 eV (0.6% of their mean size), and by at most 0.03."], "outcome": "The top is a saddle that was converged on DFT's forces, with a negative curvature along its mode. DFT relaxations from its two sides gave the structures before and after it. Those could stop at 0.05 eV/Å, so either may be a shelf and no true minimum. The Zr–C distance is already 2.95 Å in the minimum before this saddle, which is past what counts as a bond. ", "top_above_the_reactants_eV": {"rev-vdW-DF2": 0.9, "r²SCAN+rVV10": 0.92, "optB88-vdW": 0.96, "RPBE": 1.06, "range": "0.16 eV, 17% of their mean size (0.06 eV without RPBE)"}, "reaction_energy_eV": {"rev-vdW-DF2": -0.37, "r²SCAN+rVV10": -0.44, "optB88-vdW": -0.29, "RPBE": -0.44, "range": "0.15 eV, 39% of their mean size (0.15 eV without RPBE)", "signs": "agree"}, "rates": {"about": "By transition-state theory, at kT/h over the highest in free energy of the top and the two sides, with no tunnelling, diffusion or count of equivalent paths. Where two fragments meet, a constant is per site, and is to be multiplied by both coverages. The adsorbate's atoms vibrate harmonically on a rigid slab, with imaginary modes and those under 50 cm⁻¹ raised to that, which understates the entropy of what is loosely bound.", "°C": [200, 300, 400], "forward": {"rev-vdW-DF2_zero_point_change_to_the_top_eV": -0.09, "rev-vdW-DF2_prefactor_over_the_top_at_300_°C_per_s": "2.2e+13", "log10_rate_constant_per_s": {"rev-vdW-DF2": [4.6, 6.2, 7.3], "r²SCAN+rVV10": [4.4, 6.0, 7.2], "optB88-vdW": [3.9, 5.7, 6.9], "RPBE": [2.9, 4.8, 6.2], "range": [1.7, 1.4, 1.1], "range_without_RPBE": [0.7, 0.5, 0.4]}}, "backward": {"rev-vdW-DF2_zero_point_change_to_the_top_eV": -0.02, "rev-vdW-DF2_prefactor_over_the_top_at_300_°C_per_s": "2.7e+12", "log10_rate_constant_per_s": {"rev-vdW-DF2": [-1.0, 1.4, 3.1], "r²SCAN+rVV10": [-2.0, 0.6, 2.4], "optB88-vdW": [-0.7, 1.6, 3.2], "RPBE": [-3.3, -0.5, 1.4], "range": [2.6, 2.1, 1.8], "range_without_RPBE": [1.3, 1.0, 0.8]}}}, "in_rev-vdW-DF2": {"apart": {"Zr(MeCp)2(CH3)*": "Zr to 2 Al; C to 1 Al", "Zr(MeCp)(CH3)*": "Zr to 5 Al; C to 1 Al", "(MeCp)*": "C to 1 Al (×2)"}, "along_the_path": {"before": {"eV_against_the_top_on_the_structures_mesh": -0.14, "parting_Zr1–C13_Å": 2.95, "bonded": "Zr to 4 Al and 1 Zr; C to 1 Al (×4)"}, "top": {"eV_against_the_top_on_the_structures_mesh": 0.0, "parting_Zr1–C13_Å": 3.62, "bonded": "Zr to 4 Al and 1 Zr; C to 1 Al (×3)"}, "after": {"eV_against_the_top_on_the_structures_mesh": -1.1, "parting_Zr1–C13_Å": 5.16, "bonded": "Zr to 5 Al; C to 1 Al (×3)"}}, "at_the_top": {"bonds_to_the_slab_Å": {"Zr1–Al(s)": [2.74, 2.88, 3.24, 3.46], "Zr1–Zr(s)": [3.18], "C2–Al(s)": [2.15], "C11–Al(s)": [2.27], "C17–Al(s)": [2.28]}, "own_bonds_Å": {"Zr1–C2": 2.51, "C6–C10": 1.49, "C10–C11": 1.43, "C11–C13": 1.45, "C13–C15": 1.38, "C10–C17": 1.42, "C15–C17": 1.44, "Zr1–C23": 2.58, "C19–C23": 1.5, "Zr1–C24": 2.51, "C23–C24": 1.42, "Zr1–C26": 2.47, "C24–C26": 1.43, "Zr1–C28": 2.5, "C26–C28": 1.43, "Zr1–C30": 2.54, "C23–C30": 1.42, "C28–C30": 1.43}, "bader_charge_e": -0.83, "bader_charges_e": {"Zr1": 1.31, "C2": -0.76, "C6": 0.02, "C10": -0.06, "C11": -0.4, "C13": -0.09, "C15": -0.07, "C17": -0.37, "C19": 0.04, "C23": -0.1, "C24": -0.18, "C26": -0.19, "C28": -0.2, "C30": -0.17}, "work_function_eV": {"clean": 4.21, "with_it": 3.73}, "d_band_centre_of_the_bonded_atoms_when_clean_eV": 1.24, "largest_move_of_a_slab_atom_Å": 0.16, "wavenumbers_cm-1": "31i 29 46 51 64 66 87 106 126 126 138 143 167 170 189 206 219 256 281 292 296 325 328 343 371 461 573 584 585 589 600 625 626 682 715 752 771 792 809 815 824 844 861 920 925 959 962 985 998 1010 1011 1014 1017 1044 1085 1173 1196 1210 1216 1219 1328 1347 1349 1351 1364 1367 1370 1377 1394 1409 1423 1430 1435 1450 1467 1475 2881 2911 2938 2942 2961 2992 2994 2994 3022 3086 3089 3092 3098 3114 3117 3131 3131", "structure_Å": "Zr1 0.00 0.00 1.49; C2 0.66 2.30 2.24; H3 1.09 3.32 2.11; H4 1.29 1.85 3.03; H5 -0.34 2.49 2.65; C6 6.12 1.90 2.60; H7 7.15 1.74 2.26; H8 6.15 2.14 3.68; H9 5.71 2.79 2.09; C10 5.26 0.70 2.38; C11 3.83 0.69 2.34; H12 3.25 1.57 2.63; C13 3.41 -0.69 2.48; H14 2.39 -1.05 2.48; C15 4.53 -1.50 2.48; H16 4.55 -2.58 2.48; C17 5.70 -0.65 2.37; H18 6.72 -0.95 2.59; C19 -1.29 1.19 4.71; H20 -1.72 0.87 5.68; H21 -2.02 1.86 4.24; H22 -0.38 1.77 4.93; C23 -1.01 -0.01 3.87; C24 0.19 -0.78 3.87; H25 1.09 -0.55 4.44; C26 -0.01 -1.93 3.04; H27 0.69 -2.75 2.91; C28 -1.33 -1.85 2.51; H29 -1.85 -2.65 1.96; C30 -1.93 -0.66 3.01; H31 -2.95 -0.33 2.81; Zr(s) 1.09 -0.15 -1.49; Al(s) -1.34 1.34 -1.13; Al(s) 0.98 2.33 0.12; Al(s) 1.15 -2.75 -0.25; Al(s) -1.43 -1.39 -0.38; Al(s) 3.36 0.90 0.12; Al(s) 5.90 -0.65 0.10"}}, "notes": ["Whatever has over nine atoms other than H is in a wider cell than the rest. Each energy is taken against its own cell's clean slab."], "run_times": ["a search for a fragment's poses with the learned potential PET-MAD (171 atoms): 2,452 s on 16 vCPUs (Intel Xeon).", "a search for a step's saddles with the learned potential PET-MAD, 2 runs (171 atoms): 5,480 to 6,100 s each on 16 vCPUs (Intel Xeon).", "rev-vdW-DF2 search for a saddle and its ends in our DFT code, with the learned potential PET-MAD choosing the steps, 5 runs (171 atoms): 754 to 11,883 s each on 16 vCPUs (AMD EPYC, Intel Xeon).", "rev-vdW-DF2 relaxation of a slab in our DFT code (140 atoms): 65 s on 16 vCPUs (AMD EPYC).", "rev-vdW-DF2 single point on a slab in our DFT code, with a search for lower electronic states, 3 runs (140 to 171 atoms): 54 to 722 s each on 16 vCPUs (AMD EPYC, Intel Xeon).", "r²SCAN+rVV10 single point on a slab in our DFT code, with a search for lower electronic states, 2 runs (140 to 171 atoms): 318 to 419 s each on 16 vCPUs (Intel Xeon).", "optB88-vdW single point on a slab in our DFT code, with a search for lower electronic states, 2 runs (140 to 171 atoms): 87 to 247 s each on 16 vCPUs (Intel Xeon).", "RPBE single point on a slab in our DFT code, with a search for lower electronic states, 2 runs (140 to 171 atoms): 33 to 102 s each on 16 vCPUs (AMD EPYC, Intel Xeon).", "searches for saddles and their ends with a learned potential, and not DFT (171 atoms): 32 s on one shared H100.", "rev-vdW-DF2 force constants of an adsorbate by finite differences in our DFT code, 6 runs (171 atoms): 1,117 to 3,142 s each on 16 vCPUs (AMD EPYC, Intel Xeon)."]}